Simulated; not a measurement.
{"formula": "MgCo2Ga", "space_group": "P4/mmm", "property": "relaxed structure and formation energy", "method": {"name": "r²SCAN", "program": "dft", "known_error": "On magnetic metals in our tests, it missed measured formation enthalpies by 0.08 eV per atom and volumes by 2% on average. Its competing phases and elements may have used any of our builds. Put on one zero, their energies agreed within 0.13 meV per atom in nine of ten, but about one magnetic run in fifty ended in another state."}, "notes": ["A learned potential took the relaxation's first steps, and DFT finished it. No distortion of lower symmetry was looked for, except any that an order of spins or orbitals brings, so the crystal may be unstable against one.", "The hull is built from a list of measured and predicted phases of these elements, in the same method. Most of those were relaxed by a learned potential and then loosely by DFT, which in a few left the potential's cell as it was.", "In our tests the cohesive energies of 22 transition metals missed by 0.4 eV per atom on average, and a compound carries its elements' errors in proportion.", "The states at the Fermi level are averaged over about 0.1 eV.", "The formation energy is relative to hcp Mg, ferromagnetic fcc Co (lower in r²SCAN than its usual form) and α-Ga.", "r²SCAN puts the magnetic metals Cr, Fe and Co too low in energy beside many of their compounds, so one that has been made can seem unstable, most of all where that element is among its competing phases. In our tests, the formation energies of CoSb, Co₂P, Zr₂Co, HfCo₂, FeGe, FeSi and Cr₃Si lay about 0.1 to 0.2 eV per atom above measured ones, but those of Pt's alloys with Cr or Fe (CrPt₃, FePt, FePt₃ and Fe₃Pt) lay about as far below.", "r²SCAN can give a metal moments that are too large, or that the real one lacks, and can choose the wrong order."], "caution": "Some of these results are doubtful; see the notes after them.", "values": {"formation_energy_eV_per_atom": 0.013, "energy_above_hull_meV_per_atom": 165, "cohesive_energy_eV_per_atom": 3.49, "band_gap_eV": 0.0, "states_at_fermi_level_per_eV_per_atom": 0.49, "unenhanced_sommerfeld_coefficient_mJ_per_K2_per_mol_of_atoms": 1.16, "density_g_per_cm3": 6.86, "volume_Å3_per_atom": 12.83, "magnetic_order": "antiferromagnetic", "kind_of_order_is_decided_in_this_method": false, "net_moment_μB_per_formula_unit": 0.0, "dimensions_of_bonding": 3, "is_polar": false, "nearest_neighbours_Å": {"Co–Ga": 2.56, "Mg–Co": 2.56}, "neighbours": {"Mg": "8 Co at 2.56 Å and 4 Ga at 2.88 Å", "Co": "4 Mg at 2.56 Å, 4 Ga at 2.56 Å and 4 Co at 2.88 Å", "Ga": "8 Co at 2.56 Å and 4 Mg at 2.88 Å"}, "shortest_distances_of_other_pairs_Å": {"Mg–Mg": 3.09, "Ga–Ga": 3.09}, "lowest_mixture_of_other_formulas": [{"formula": "Mg2Co3Ga", "space_group": "R-3m", "share_of_atoms": 0.75, "formation_energy_eV_per_atom": -0.141, "structure_is_from": "our own calculations"}, {"formula": "CoGa", "space_group": "Pm-3m", "share_of_atoms": 0.25, "formation_energy_eV_per_atom": -0.189, "structure_is_from": "the Materials Project"}], "energy_above_that_mixture_meV_per_atom": 165}, "structure": {"cell": {"a": 4.076, "c": 3.089}, "sites": [["Mg", "1a", 0, 0, 0], ["Co", "2e", 0, 0.5, 0.5], ["Ga", "1c", 0.5, 0.5, 0]], "relaxed_in": "r²SCAN", "before_relaxation": {"source": "a calculated one from the Alexandria database", "space_group": "P4/mmm", "cell": {"a": 4.114, "c": 2.97}, "sites": [["Mg", "1a", 0, 0, 0], ["Co", "2e", 0, 0.5, 0.5], ["Ga", "1c", 0.5, 0.5, 0]]}}, "notes_on_the_results": {"notes": ["Another structure of this formula, one built by analogy with a form of MgNi₂Ga, in space group Fm-3m, lies 13 meV per atom below the crystal. That structure has a formation energy of −0.001 eV per atom and 12.4 Å³ per atom, and is listed with 4 atoms in its primitive cell. On its own mesh of k-points, that structure's gap is zero in r²SCAN.", "The magnetic order is undecided, since a last start reached a state below the one that is given, and no other orders were tried there.", "Relaxed from the opposed order's symmetrised structure and larger moments, the crystal reaches a state with parallel spins that lies 13.5 meV per Co below the state that is given."]}, "run_times": {"relaxation_and_ground_state": ["The learned potential PET-OMat, first guess at the structure, which DFT may not use (4 atoms): 10 s on 4 vCPUs (AMD EPYC).", "r²SCAN single point, 20 runs: from 5 s (4 atoms, 648 k-points, light settings) to 23 s (8 atoms, 324 k-points, spin-polarised, light settings) on 4 vCPUs (Intel Xeon), summing to 3.8 min.", "r²SCAN relaxation, 5 runs (4 atoms, spin-polarised): from 15 s (686 k-points, 5 steps) to 27 s (700 k-points, 8 steps) on 4 vCPUs (Intel Xeon), summing to 1.8 min.", "r²SCAN relaxation, 4 runs (4 atoms): from 9 s (4,096 k-points, 5 steps) to 33 s (3,840 k-points, spin-polarised, 5 steps) on 16 vCPUs (Intel Xeon), summing to 71 s.", "r²SCAN single point with band energies (4 atoms, 3,840 k-points, bands at 668 k-points, spin-polarised): 20 s on 16 vCPUs (Intel Xeon).", "Together these used 47 vCPU-minutes."]}}